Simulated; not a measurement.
{"formula": "Ca2Zn5Ge3", "space_group": "P-4m2", "property": "optical response and colour of a metal", "method": {"name": "r²SCAN", "program": "dft", "known_error": "In our tests on 21 metals, its reflectance near 633 nm missed the measured one by 4 percentage points in the median, but by 19 to 28 in copper, TiN and AuAl₂, and in an earlier test by 38 in VN."}, "notes": ["The spectrum is that of independent particles, without local fields or spin–orbit coupling. The free electrons' damping isn't calculated, but taken as 0.1 eV. The transitions between bands are smeared by 0.1 eV, and their lifetimes, which would smooth peaks and dips, are left out.", "A reflectance is a flat surface's at normal incidence, and the colour is that of its mirror reflection in daylight. They and ε are means over polarisations. The film is free-standing and has that mean ε, and the sunlight is AM1.5G. The sphere is far smaller than the wavelength, and a value for a range is a mean over photon energy. The dip is the lowest clear local minimum from 390 to 750 nm, and its place is only rough.", "The lowest plasmon is taken as the first energy at which ε₁ rises through zero with an ε₂ under 2, or under 5 if that zero is sharp. The strongest peak of energy loss can lie far higher. Over 8 eV ε₁ often grazes zero, so the plasmon can be many eV wide, and another zero could have counted. Its energy hasn't been tested against measurement."], "values": {"unscreened_plasma_energy_of_free_electrons_eV": 4.41, "least_unscreened_plasma_energy_over_polarisations_eV": 2.56, "polarisation_of_plasmon_and_onset": "across c", "lowest_plasmon_eV": 13.49, "interband_onset_eV": null, "reflectance_percent": {"450 nm": 64, "550 nm": 57, "633 nm": 62, "650 nm": 62}, "permittivity_at_633_nm": {"ε1": -4.7, "ε2": 29}, "dip_in_reflectance": {"wavelength_nm": 530, "reflectance_percent": 56}, "interband_ε2": {"0.5 eV": 66, "0.75 eV": 32, "1 eV": 22, "1.25 eV": 29, "1.5 eV": 32, "2 eV": 27, "3 eV": 15, "5 eV": 6.9}, "plasmonic_quality_−ε1/ε2_at_633_nm": 0.16, "colour_CIELAB": {"L*": 81, "a*": 4, "b*": -4, "C*": 5}, "sunlight_absorbed_by_an_opaque_piece_percent": 37, "daylight_through_a_10_nm_film_percent": 18, "width_of_hyperbolic_range_eV": 0.0, "absorption_of_a_small_sphere_in_water_um2_per_um3": {"400 to 700 nm": 12, "700 to 1350 nm": 4.6}, "mean_interband_ε2_from_800_to_2500_nm": 32}, "structure": {"cell": {"a": 4.238, "c": 10.743}, "sites": [["Ca", "2g", 0, 0.5, 0.2425], ["Zn", "1a", 0, 0, 0], ["Zn", "1b", 0.5, 0.5, 0], ["Zn", "1c", 0.5, 0.5, 0.5], ["Zn", "2g", 0, 0.5, 0.8704], ["Ge", "1d", 0, 0, 0.5], ["Ge", "2g", 0, 0.5, 0.6404]], "relaxed_in": "r²SCAN", "starting_structure": "a calculated one from the Alexandria database"}, "ground_state": {"method": "r²SCAN", "program": "dft", "energy_above_hull_meV_per_atom": 135, "magnetic_order": "none"}, "notes_on_the_results": {"notes": ["The free electrons' plasma energy is 4.41 eV (5.1 across c and 2.6 along c). The plasmon is given for light polarised across c, where the crystal conducts best. That polarisation's ε₁ first rises through zero at 2.34 eV, but with an ε₂ of 19 that is too damped to count as a plasmon. The lowest zero that is sharp, or has little loss, is the plasmon at 13.49 eV.", "Up to 8 eV, the mean ε₂ of the transitions between bands has a local peak of 32 at 1.5 eV. For light polarised across c, the ε₂ of the transitions between bands is already over 1 at 0.3 eV, the lowest energy that is looked at, so no onset is given. A clear window, in which it stays under 1 just above the plasmon, is looked for only where the plasmon lies under 5 eV.", "At 633 nm, depending on the polarisation, it reflects 60% across c and 66% along c, a contrast of 5 points by the unrounded values.", "The absorption of a small sphere of it in water has no strong, clear peak between 0.5 and 5 eV, but rises to 76 μm² per μm³ by 5 eV. The sphere's plasmon needs ε₁ near −3.5 and a small ε₂.", "From 0.32 eV to 1.85 eV, ε₁ is negative for one polarisation and positive for another, and that is the widest of several such stretches. But to count as hyperbolic it has to be larger in size than ε₂ in both, and no such range is 0.05 eV wide. Within that stretch it comes nearest at 0.97 eV, where ε is −19 + 22i across c and 23 + 27i along c.", "The remaining notes are on the crystal's structure and ground state.", "Another structure of this formula, one from Alexandria in space group Ibam, lies 125 meV per atom below the crystal."]}, "run_times": {"this_property": ["r²SCAN single point with independent-particle optics (10 atoms, 300 k-points, 75-point k-mesh for the optics, 129 bands, k·p interpolation between the k-points): 3.0 min on 4 vCPUs (Intel Xeon)."]}}